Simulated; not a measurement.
{"formula": "YCu4In", "space_group": "F-43m", "property": "electron–phonon coupling and superconductivity", "method": {"name": "An attempt at harmonic phonons and their coupling to the electrons by linear response in r²SCAN, without spin–orbit coupling, and then at the isotropic Eliashberg equations, with an assumed μ* of 0.13, the conventional value (arXiv:cond-mat/9604124), which we take at the phonons' root mean square energy", "program": "dft"}, "notes": ["The DFT code relaxed the crystal again in r²SCAN, where its volume is the same. Linear response gave its harmonic phonons and their coupling to the electrons, on a mesh that stands for a supercell 12 Å wide. The electrons' smearing of 0.4 eV, with which the phonons were calculated, can hide a weak charge-density wave. For the sums over the Fermi surface, the phonons and their coupling were interpolated onto a much denser mesh."], "caution": "Some of these results are doubtful; see the notes after them.", "values": {"electron_phonon_coupling_lambda": null, "superconducting_temperature_K": null}, "structure": {"cell": {"a": 7.178}, "sites": [["Y", "4a", 0, 0, 0], ["Cu", "16e", 0.6246, 0.6246, 0.6246], ["In", "4c", 0.25, 0.25, 0.25]], "relaxed_in": "r²SCAN", "starting_structure": "a calculated one from the Materials Project"}, "ground_state": {"method": "r²SCAN", "program": "dft", "energy_above_hull_meV_per_atom": 0, "magnetic_order": "none"}, "notes_on_the_results": {"notes": ["No value is given. It is a semimetal or a poor metal, with a plasma energy of 0.8 eV in r²SCAN, whose few carriers depend too much on the functional and the mesh.", "λ isn't converged: on half as many points along each axis of the mesh for the Fermi surface, it differs by 1327%. The run's numbers follow all the same. They may be far off.", "Coupling: λ = 0.04, with 0.04 states per eV per atom at r²SCAN's Fermi level. The phonons that couple have a logarithmic mean of 13.2 meV and a root mean square of 15.9 meV, so λ⟨ω²⟩ = 9 meV². That product goes inversely as the mass of the atoms that move, so it weighs light atoms most, and compares the strength of scattering only between crystals of like masses. The highest phonon is 32.4 meV.", "Phonons under 14.4 meV give half of λ. By wavevector, the 5% of the zone that couples most strongly gives half. The three lowest of the 18 branches give 44%. By the atoms that move, Y gives 0.01, Cu gives 0.02 and In gives 0.01.", "Transition: the isotropic Eliashberg equations give none down to 0.1 K with an assumed repulsion of μ* = 0.13, or even 0.10.", "The coupling makes the electrons 1 + λ = 1.04 times as heavy, and with that their heat capacity over the temperature is γ = 0.65 mJ/(mol K²) per formula unit. The bands alone give a plasma energy of E = 0.8 eV and a Fermi speed of v = 0.31 × 10⁶ m/s, in the mean over directions. With no isotropic transition, no gap, penetration depth or coherence length is given.", "With an eighth of the points on the mesh for the Fermi surface, λ comes out 1327% higher. That is usually mostly the coarser mesh's own error, and no error bar. The full mesh's density of states is within 3% of the converged one. The phonons' own mesh wasn't refined. At q = (0.5, 0.5, 0.5) in the reciprocal axes of the cell that is given, where a distortion would double the primitive cell, the phonons are merely interpolated, so an instability there could be missed.", "The remaining notes are on the crystal's structure and ground state.", "The ground state's bands, in r²SCAN, touch or overlap only slightly, and that functional can close a real gap."], "on_the_method": {"known_error": "In our tests on 39 superconductors it gave 0.3 to 5.5 times the measured transition temperature, and typically 1.3 times, on 20 its λ was typically 1.5 times the value inferred from experiment, and a few metals that hardly superconduct, or don't, got transitions of up to 12 K. Those runs had passed the checks that this one failed."}}, "run_times": {"this_property": ["r²SCAN single point, 2 runs (6 atoms): 9 s (5×5×5 k-mesh) and 11 s (1,024 k-points) on 4 vCPUs (AMD EPYC).", "r²SCAN relaxation, 2 runs (6 atoms, 4 steps): 8 s (6×6×6 k-mesh) and 10 s (432 k-points) on 4 vCPUs (AMD EPYC).", "r²SCAN DFPT electron–phonon coupling with its ground state, Boltzmann resistivity and Eliashberg equations (6 atoms, 432 k-points, 16-point q-mesh, 8,192-point fine k- and q-mesh): 37 min on 16 vCPUs (AMD EPYC).", "Together these used 9.8 vCPU-hours."]}}